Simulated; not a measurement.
{"material": "amorphous Si₇₇Ti₁₂P₁₁ oxide", "family": "silicate glasses and oxynitrides", "design": {"base": "Si", "second": "Ti", "second_percent": 12, "third": "P", "third_percent": 11, "fourth": null, "fourth_percent": 0, "nitrogen": 0}, "nominal_atomic_percent": {"O": 67.27, "P": 3.6, "Si": 25.2, "Ti": 3.93}, "method": "One cell of this glass, which learned potentials quenched from the melt and DFT then relaxed. One cell's values scatter about the glass's. Springs kept the hot anions from pairing. So fast a quench leaves more disorder than a real glass has, and the composition may really crystallise or unmix. VASP then calculated the cells in r²SCAN+rVV10 at one k-point, without spin. A cell counts as relaxed if no force is over 0.15 eV/Å. A learned potential proposes how the ions follow a strain or a field, and directions in which it slides are pinned. That can leave one cell's modulus a fifth too high. The moduli are Voigt's averages, an upper bound. Neighbours are counted within 1.32 times the cation's usual distance to its three nearest anions, and their means are over the cations. The mean bond length averages each kind of bond's median. The formation energy is from the elements' crystals and molecules, whose runs had their own cutoff and k-meshes, with no correction. The electrons' responses are plain r²SCAN's. The spectrum is of independent electrons on a finer mesh, with the empty bands raised by HSE06's shift. Tauc's line is fitted where α is 30,000 to 100,000 per cm, and no gap is given where it ends well below the cells' lowest transitions. The index is at 633 nm, from ε∞ in a finite field, with that spectrum's dispersion.", "check_against_measurements": {"summary": "Against measurements on dense films and bulk glasses of oxides and oxynitrides, this method's mean error, and its root-mean-square error in a change, were: density 1% low and 5% (45 cases); Young's modulus 18% low and 21% (29 cases); index 1% high and 3% (34 cases); dielectric constant κ 3% low and 37% (76 cases); Tauc gap 13% low and 23% (31 cases, and 1 with no value). Over amorphous materials of all sorts, they were 1% high and 2% for 50 bond lengths, and 1% high and 13% for 53 coordination numbers. No formation energy or thermal conductivity was compared.", "properties": {"density": {"bar": "met", "least_change_taken_as_resolved": "12%"}, "Young's modulus": {"bar": "missed, with an error in a change of 21% (23% among films), against a bar of 11% and 64% for predicting no change", "least_change_taken_as_resolved": "26%"}, "refractive index": {"bar": "missed, with an error in a change of 4.1% among films, against a bar of 3.5% and 19% for predicting no change", "least_change_taken_as_resolved": "7%"}, "dielectric constant κ": {"bar": "missed, with an error in a change of 37% (45% among films), against a bar of 15% and 90% for predicting no change", "least_change_taken_as_resolved": "57%"}, "Tauc gap": {"bar": "missed, with an error in a change of 23%, against a bar of 9% and 39% for predicting no change", "least_change_taken_as_resolved": "26%"}, "mean bond length": {"bar": "missed, with an error in a change of 2.7% among films, against a bar of 2% and 22% for predicting no change", "least_change_taken_as_resolved": "4%"}, "mean coordination number": {"bar": "missed, with an error in a change of 13% (15% among films), against a bar of 10% and 69% for predicting no change", "least_change_taken_as_resolved": "17%"}}}, "atoms_in_the_cell": {"O": 68, "P": 4, "Si": 25, "Ti": 4}, "density_g_per_cm3": 2.413, "youngs_modulus_gpa": 68.535, "mean_coordination": 4.121, "mean_bond_length_angstrom": 1.644, "formation_energy_ev_per_atom": -2.915, "bulk_modulus_gpa": 42.102, "shear_modulus_gpa": 27.889, "failures": [], "structure_from_the_learned_potential": {"cubic_cell_side_angstrom": 11.292, "positions_angstrom": {"O": [[10.699, 7.095, 10.62], [10.955, 0.177, 0.78], [4.623, 0.276, 11.28], [7.304, 5.579, 2.674], [9.09, 1.93, 0.376], [6.118, 5.752, 0.295], [2.341, 3.855, 1.879], [0.586, 7.093, 4.138], [10.823, 9.457, 9.865], [1.428, 1.93, 3.89], [6.448, 11.21, 8.592], [8.255, 0.727, 5.398], [8.884, 0.85, 2.783], [3.407, 7.333, 8.58], [9.61, 0.219, 9.784], [8.768, 11.217, 7.59], [2.831, 7.09, 5.688], [10.26, 4.734, 0.243], [1.505, 9.507, 5.685], [5.863, 8.74, 4.374], [8.186, 7.996, 3.369], [6.55, 9.912, 11.043], [3.185, 5.285, 3.883], [1.341, 10.746, 2.709], [2.132, 10.755, 0.191], [8.235, 9.292, 9.212], [5.578, 0.438, 5.896], [10.333, 9.504, 7.48], [5.564, 8.888, 8.816], [0.572, 5.888, 2.007], [4.597, 3.588, 8.022], [3.376, 0.273, 4.32], [0.418, 4.515, 4.134], [10.2, 2.392, 4.428], [2.717, 4.51, 6.406], [6.906, 4.783, 7.179], [8.311, 5.958, 10.127], [7.536, 3.046, 2.279], [1.992, 2.912, 8.334], [0.127, 2.039, 10.219], [11.18, 2.992, 2.021], [4.477, 7.707, 10.924], [3.419, 8.662, 3.411], [8.101, 9.159, 5.715], [0.981, 0.192, 7.228], [3.703, 5.927, 1.37], [3.452, 2.014, 6.283], [5.507, 7.64, 2.06], [1.986, 9.333, 8.162], [8.982, 6.925, 1.163], [5.818, 6.348, 9.104], [0.981, 6.965, 7.877], [7.316, 6.672, 5.395], [1.611, 8.028, 10.143], [2.739, 1.862, 10.568], [3.373, 10.703, 6.772], [4.967, 5.717, 5.762], [6.844, 0.795, 1.203], [5.28, 10.192, 2.152], [5.074, 4.027, 2.56], [0.426, 8.911, 0.839], [6.921, 2.314, 7.587], [3.047, 1.216, 1.88], [9.792, 5.903, 3.469], [1.482, 4.171, 10.608], [6.64, 3.967, 9.643], [10.388, 10.992, 4.661], [6.727, 4.115, 4.64]], "P": [[1.862, 10.36, 6.953], [1.929, 7.812, 8.565], [0.046, 5.854, 3.431], [0.173, 8.396, 10.677]], "Si": [[4.003, 0.584, 5.795], [4.999, 8.849, 3.008], [6.729, 9.863, 9.419], [4.833, 7.591, 9.353], [9.522, 6.081, 11.184], [3.417, 5.584, 5.446], [0.871, 10.505, 1.163], [5.847, 10.91, 0.802], [8.522, 6.606, 2.653], [3.186, 3.235, 7.298], [7.334, 8.16, 4.75], [9.415, 0.964, 4.295], [3.578, 4.693, 2.418], [0.185, 2.921, 3.604], [9.548, 10.2, 8.793], [6.518, 5.315, 5.725], [10.274, 1.114, 10.911], [6.762, 5.5, 10.123], [6.633, 4.146, 3.015], [3.142, 0.738, 0.332], [4.963, 6.752, 0.842], [2.288, 0.73, 3.222], [8.109, 1.673, 1.637], [1.562, 2.732, 9.878], [6.216, 3.644, 8.11]], "Ti": [[9.458, 10.306, 6.105], [2.08, 8.194, 4.56], [0.687, 4.267, 0.952], [7.058, 0.663, 7.016]]}}, "structure_relaxed_by_dft": {"cubic_cell_side_angstrom": 11.315, "positions_angstrom": {"O": [[10.694, 7.154, 10.629], [10.968, 0.188, 0.777], [4.619, 0.259, 11.308], [7.335, 5.585, 2.686], [9.08, 1.921, 0.369], [6.123, 5.758, 0.308], [2.345, 3.846, 1.887], [0.622, 7.058, 4.167], [10.852, 9.508, 9.883], [1.424, 1.929, 3.887], [6.454, 11.229, 8.603], [8.272, 0.733, 5.414], [8.881, 0.861, 2.786], [3.416, 7.385, 8.614], [9.729, 0.299, 9.736], [8.762, 11.236, 7.596], [2.877, 7.106, 5.732], [10.327, 4.765, 0.212], [1.505, 9.498, 5.688], [5.877, 8.749, 4.389], [8.209, 8.003, 3.388], [6.558, 9.936, 11.074], [3.132, 5.34, 3.875], [1.339, 10.77, 2.702], [2.116, 10.795, 0.171], [8.28, 9.363, 9.278], [5.584, 0.428, 5.894], [10.364, 9.568, 7.498], [5.611, 8.892, 8.851], [0.585, 5.874, 2.018], [4.603, 3.574, 8.04], [3.378, 0.276, 4.318], [0.411, 4.503, 4.147], [10.213, 2.381, 4.436], [2.741, 4.501, 6.398], [6.891, 4.793, 7.202], [8.322, 5.956, 10.161], [7.514, 3.049, 2.26], [2.003, 2.925, 8.357], [0.154, 2.135, 10.342], [11.192, 3.002, 2.024], [4.492, 7.731, 10.964], [3.421, 8.67, 3.436], [8.103, 9.179, 5.741], [1.005, 0.188, 7.202], [3.693, 5.931, 1.362], [3.452, 1.996, 6.303], [5.501, 7.622, 2.093], [1.982, 9.351, 8.158], [9.016, 6.925, 1.172], [5.812, 6.35, 9.143], [1.003, 6.976, 7.893], [7.329, 6.679, 5.415], [1.596, 8.062, 10.15], [2.757, 1.887, 10.599], [3.38, 10.696, 6.757], [4.989, 5.68, 5.693], [6.832, 0.787, 1.222], [5.275, 10.186, 2.155], [5.07, 4.074, 2.621], [0.421, 8.941, 0.827], [6.933, 2.314, 7.602], [3.05, 1.212, 1.878], [9.833, 5.916, 3.476], [1.555, 4.232, 10.63], [6.637, 3.969, 9.671], [10.382, 11.0, 4.649], [6.793, 4.102, 4.653]], "P": [[1.869, 10.364, 6.943], [1.935, 7.837, 8.582], [0.06, 5.842, 3.438], [0.163, 8.438, 10.686]], "Si": [[4.003, 0.573, 5.795], [5.005, 8.848, 3.026], [6.753, 9.893, 9.451], [4.845, 7.612, 9.391], [9.551, 6.103, 11.199], [3.427, 5.587, 5.44], [0.862, 10.534, 1.157], [5.842, 10.922, 0.814], [8.555, 6.613, 2.666], [3.192, 3.23, 7.307], [7.35, 8.167, 4.768], [9.419, 0.961, 4.297], [3.565, 4.714, 2.428], [0.173, 2.917, 3.608], [9.586, 10.262, 8.811], [6.547, 5.307, 5.729], [10.31, 1.156, 10.943], [6.767, 5.503, 10.158], [6.648, 4.158, 3.027], [3.142, 0.744, 0.325], [4.963, 6.757, 0.853], [2.285, 0.729, 3.22], [8.099, 1.674, 1.636], [1.597, 2.783, 9.913], [6.222, 3.643, 8.134]], "Ti": [[9.466, 10.33, 6.11], [2.099, 8.174, 4.585], [0.703, 4.257, 0.938], [7.056, 0.66, 7.024]]}}, "run_times": ["melt and quench on the learned potential PET-MAD-S 1.6 (with VASP's single points, to correct its pressure), 6 runs (100 to 101 atoms): 6,220 to 9,003 s each on 4 vCPUs (AMD EPYC).", "r²SCAN+rVV10 relaxation in VASP, 6 runs (100 to 101 atoms): 393 to 1,354 s each on 16 vCPUs (AMD EPYC, Intel Xeon).", "r²SCAN response to a field in VASP, 4 runs (100 to 101 atoms): 845 to 2,644 s each on 16 vCPUs (AMD EPYC, Intel Xeon).", "r²SCAN response to a field in VASP (again, by damped steps, as the Born charges had missed their sum rule), 3 runs (100 to 101 atoms): 1,077 to 2,453 s each on 16 vCPUs (AMD EPYC, Intel Xeon).", "r²SCAN+rVV10 force constants in VASP, 4 runs (100 to 101 atoms): 488 to 1,063 s each on 16 vCPUs (AMD EPYC, Intel Xeon).", "r²SCAN+rVV10 elastic constants in VASP, 6 runs (100 to 101 atoms): 833 to 1,657 s each on 16 vCPUs (AMD EPYC, Intel Xeon).", "HSE06 levels in VASP, 4 runs (100 to 101 atoms): 144 to 193 s each on 16 vCPUs (AMD EPYC, Intel Xeon).", "r²SCAN optical spectrum in VASP, 4 runs (100 to 101 atoms): 441 to 672 s each on 16 vCPUs (AMD EPYC, Intel Xeon)."]}